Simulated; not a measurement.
{"formula": "K2S", "space_group": "P6_3/mmc", "property": "effective masses", "method": {"name": "r²SCAN+rVV10 without spin–orbit coupling or phonons, as the bare bands' conductivity masses, averaged over each edge's carriers at 300 K", "program": "The DFT code and BoltzTraP2 26.3.1", "known_error": "In our tests against HSE06 with spin–orbit coupling, r²SCAN's mean masses were 8% off for the electrons of 12 semiconductors and 13% off for the holes of nine, which were mostly too light."}, "notes": ["A carrier's mass is the harmonic mean over directions.", "The distance to the next band is the least at one k-point, among the states within 0.1 eV of the edge.", "The remaining notes are on the crystal's structure and ground state.", "A real form can lie above another if it is made at high pressure or temperature. DFT can also misrank two forms, as r²SCAN puts rutile above anatase, and hcp Co above bcc.", "The gap in r²SCAN+rVV10 is typically 20 to 30% too narrow, by our tests."], "structure": {"cell": {"a": 5.24, "c": 6.962}, "sites": [["K", "2a", 0, 0, 0], ["K", "2c", "1/3", "2/3", 0.25], ["S", "2d", "1/3", "2/3", 0.75]], "relaxed_in": "r²SCAN+rVV10", "starting_structure": "a calculated one from the Materials Project"}, "values": {"electron_mass_mₑ": 0.34, "electron_masses_by_direction_mₑ": {"in the ab plane": 0.33, "along c": 0.36}, "electron_density_of_states_mass_mₑ": 0.33, "effective_density_of_conduction_states_at_300_K_per_cm3": 4.8e+18, "conduction_bottom_at": "Γ", "distance_to_the_next_conduction_band_eV": 1.65, "hole_mass_mₑ": 0.9, "hole_masses_by_direction_mₑ": {"in the ab plane": 1.7, "along c": 0.47}, "hole_density_of_states_mass_mₑ": 1.0, "effective_density_of_valence_states_at_300_K_per_cm3": 2.6e+19, "valence_top_at": "Γ", "distance_to_the_next_valence_band_eV": 0.47}, "ground_state": {"method": "r²SCAN+rVV10", "program": "dft", "energy_above_hull_meV_per_atom": 41, "magnetic_order": "none"}, "notes_on_the_results": {"notes": ["The remaining notes are on the crystal's structure and ground state.", "The crystal lies 41 meV per atom above another structure of this formula, a measured one (COD 1011375) in space group Fm-3m."]}, "run_times": {"this_property": ["r²SCAN+rVV10 single point with band energies, 4 runs (6 atoms, 100 k-points): from 6 s (bands at 3 k-points) to 10 s (bands at 52 k-points) on 4 vCPUs (AMD EPYC), summing to 32 s.", "r²SCAN+rVV10 single point with band energies, 2 runs (6 atoms, 100 k-points, bands at 320 k-points): 6 to 7 s each on 16 vCPUs (AMD EPYC).", "BoltzTraP2, band interpolation and Boltzmann transport (6 atoms, 2 bands, 130 irreducible k-points): 9 s on 4 vCPUs (AMD EPYC).", "Together these used 6.2 vCPU-minutes."]}}